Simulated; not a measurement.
{"formula": "CsPuCl14", "space_group": "C2", "property": "relaxed structure and formation energy", "method": {"name": "r²SCAN+rVV10", "program": "dft", "known_error": "On compounds of Pa to Cm in our tests, with or without rVV10, it missed over 50 measured formation enthalpies by 0.07 to 0.08 eV per atom and 147 volumes by 2.2% on average."}, "notes": ["The values with spin–orbit coupling rest on a further run, with no atom moved and the spins started along c. All the others leave it out. With Pa to Cm we haven't tested the coupling's effect on the formation energy against measurement, and it can differ much between functionals and between programs.", "The hull is built from a list of measured and predicted phases of these elements, in the same method. Most of those were relaxed by a learned potential and then loosely by DFT, which in a few left the potential's cell as it was.", "In our tests the cohesive energies of Th to Cm missed by up to 1 eV per atom.", "The density takes Pu's mass number as 244.", "The states at the Fermi level are averaged over about 0.1 eV.", "A label such as Cl1 counts that element's sites, in the structure's order.", "The formation energy is relative to bcc Cs, distorted δ-Pu (not its usual form, antiferromagnetic in r²SCAN+rVV10, unlike the real metal) and Cl₂ molecules.", "Our list of phases has no other structure of this formula, so none was compared.", "A partly filled 5f shell has several states in r²SCAN, and a calculation can end in one that is up to 0.1 eV per atom above the lowest, with another gap and another ranking of the magnetic orders.", "The moments on plutonium are the spins alone, without the orbital moment, which opposes the spin and is usually as large or larger. The real moments on plutonium, and their order, may be quite different, or they may vanish.", "Plutonium has no stable isotope, so this crystal is radioactive.", "r²SCAN+rVV10 can give a metal moments that are too large, or that the real one lacks, and can choose the wrong order."], "caution": "Some of these results are doubtful; see the notes after them.", "values": {"formation_energy_eV_per_atom": -1.0, "energy_above_hull_meV_per_atom": 114, "cohesive_energy_eV_per_atom": 2.43, "band_gap_eV": 0.0, "states_at_fermi_level_per_eV_per_atom": 0.21, "unenhanced_sommerfeld_coefficient_mJ_per_K2_per_mol_of_atoms": 0.49, "density_g_per_cm3": 3.0, "volume_Å3_per_atom": 30.19, "magnetic_order": "ferromagnetic", "kind_of_order_is_decided_in_this_method": false, "net_moment_μB_per_formula_unit": 2.67, "formation_energy_with_spin_orbit_eV_per_atom": -1.019, "band_gap_with_spin_orbit_eV": 0.0, "states_at_fermi_level_with_spin_orbit_per_eV_per_atom": 0.21, "dimensions_of_bonding": 3, "is_polar": true, "nearest_neighbours_Å": {"Cl–Cl": 2.01, "Pu–Cl": 2.48, "Cs–Cl": 3.17}, "neighbours": {"Cs": "10 Cl at 3.17 to 3.78 Å [2 more Cl at 4.15 Å]", "Pu": "6 Cl (2 at 2.48, 2 at 2.49 and 2 at 2.54 Å) [PuCl₆ octahedron, angles 82 to 94°]", "Cl1": "2 Cl at 2.42 Å (159° apart) and 2 Cs at 3.78 Å", "Cl2 and Cl8": "2 Cl at 2.32 to 2.42 Å (155 to 157° apart)", "Cl3 and Cl5": "1 Cl at 2.01 Å and 1 Cs at 3.68 to 3.74 Å", "Cl4": "1 Pu at 2.48 Å", "Cl6 and Cl7": "1 Pu at 2.49 to 2.54 Å and 1 Cs at 3.17 to 3.43 Å"}, "lowest_mixture_of_other_formulas": [{"formula": "Cl2", "space_group": "Cmce", "share_of_atoms": 0.562, "formation_energy_eV_per_atom": -0.207, "structure_is_from": "the Materials Project"}, {"formula": "Cs2PuCl6", "space_group": "P-3m1", "share_of_atoms": 0.281, "formation_energy_eV_per_atom": -2.354, "structure_is_from": "the Materials Project"}, {"formula": "PuCl4", "space_group": "C2/c", "share_of_atoms": 0.156, "formation_energy_eV_per_atom": -2.151, "structure_is_by_analogy": true}], "energy_above_that_mixture_meV_per_atom": 114}, "structure": {"cell": {"a": 9.288, "b": 14.278, "c": 7.409, "beta": 100.44}, "sites": [["Cs", "2a", 0, 0, 0], ["Pu", "2a", 0, 0.6721, 0], ["Cl", "2b", 0, -0.054, 0.5], ["Cl", "2b", 0, 0.4494, 0.5], ["Cl", "4c", 0.055, 0.2297, 0.7979], ["Cl", "4c", 0.104, 0.6748, 0.3326], ["Cl", "4c", 0.1288, 0.1803, 0.3586], ["Cl", "4c", 0.1843, 0.7964, 0.9499], ["Cl", "4c", 0.1584, 0.5408, 0.9319], ["Cl", "4c", 0.2546, 0.9144, 0.4916]], "relaxed_in": "r²SCAN+rVV10", "before_relaxation": {"source": "a calculated one from the Alexandria database", "space_group": "C2", "cell": {"a": 9.219, "b": 17.578, "c": 8.027, "beta": 102.4}, "sites": [["Cs", "2a", 0, 0, 0], ["Pu", "2a", 0, 0.7186, 0], ["Cl", "2b", 0, 0.0051, 0.5], ["Cl", "2b", 0, 0.5064, 0.5], ["Cl", "4c", 0.0137, 0.2784, 0.7779], ["Cl", "4c", 0.0662, 0.7183, 0.3158], ["Cl", "4c", 0.1689, 0.2531, 0.399], ["Cl", "4c", 0.1885, 0.8226, 0.991], ["Cl", "4c", 0.191, 0.6175, 0.9927], ["Cl", "4c", 0.2482, 0.9822, 0.4718]]}}, "notes_on_the_results": {"notes": ["DFT reaches this structure both by itself and after a learned potential has taken the relaxation's first steps. No distortion of lower symmetry was looked for, except any that an order of spins or orbitals brings, so the crystal may be unstable against one.", "The crystal's relaxation moved far from the starting structure.", "The magnetic order is undecided, since the lowest states are too close to rank with confidence.", "r²SCAN puts the filled 5f levels of plutonium too high and the empty ones too low, which can close a gap, and then makes its magnetic order unreliable. Such salts are usually insulators, so the real crystal may well have a gap."]}, "run_times": {"relaxation_and_ground_state": ["The learned potential PET-OMat, first guess at the structure, which DFT may not use (16 atoms): 13 s on 4 vCPUs (AMD EPYC).", "r²SCAN+rVV10 single point, 17 runs (spin-polarised): from 60 s (16 atoms, 48 k-points, light settings) to 14 min (32 atoms, 20 k-points, light settings) on 16 vCPUs, summing to 77 min.", "r²SCAN+rVV10 single point (32 atoms, 108 k-points, spin-polarised): 14 min on 32 vCPUs (Intel Xeon).", "r²SCAN+rVV10 relaxation, 7 runs (spin-polarised): from 4.1 min (16 atoms, 36 k-points, 4 steps) to 63 min (32 atoms, 108 k-points, 12 steps) on 16 vCPUs (Intel Xeon), summing to 3.7 h.", "r²SCAN+rVV10 relaxation (16 atoms, 80 k-points, spin-polarised, 16 steps): 26 min on 32 vCPUs (Intel Xeon).", "r²SCAN+rVV10 relaxation, with its SCF unconverged (16 atoms, 80 k-points, spin-polarised): 5.6 min on 16 vCPUs (Intel Xeon).", "r²SCAN+rVV10 single point, with its SCF unconverged (32 atoms, 108 k-points, spin-polarised): 17 min on 16 vCPUs (Intel Xeon).", "r²SCAN+rVV10 single point with band energies (16 atoms, 216 k-points, bands at 159 k-points, spin-polarised): 11 min on 16 vCPUs (Intel Xeon).", "r²SCAN+rVV10 single point with density of states (16 atoms, 48 k-points, 384-point k-mesh for the density of states, spin-polarised): 2.3 min on 16 vCPUs (Intel Xeon).", "r²SCAN+rVV10+SOC single point with density of states (16 atoms, 48 k-points, 384-point k-mesh for the density of states): 14 min on 16 vCPUs (AMD EPYC).", "Together these used 115 vCPU-hours."]}}